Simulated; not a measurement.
{"formula": "CoNi3", "space_group": "I4/mmm", "property": "magnetic ground state among collinear orders", "method": {"name": "r²SCAN", "program": "dft", "known_error": "On metals of V to Ni other than oxides and halides in our tests, it told rightly whether a magnet has a net moment or is an antiferromagnet in 82 of 96, made strong magnets' net moments 14% too large on average, and gave moments to 13 of 22 that have no magnetic order. Its competing phases and elements may have used any of our builds. Put on one zero, their energies agreed within 0.13 meV per atom in nine of ten, but about one magnetic run in fifty ended in another state."}, "notes": ["The moments are spins alone, and a site's is that within a sphere whose radius is about 0.4 of its atom's shortest bond.", "A label such as Ni1 counts that element's sites, in the structure's order.", "Moments that are too large can reverse the polarisation's sign, as they do in iron.", "r²SCAN puts the magnetic metals Cr, Fe and Co too low in energy beside many of their compounds, so one that has been made can seem unstable, most of all where that element is among its competing phases.", "In our tests r²SCAN made most magnetic metals' net moments too large, a few by over half. A weak moment can be several times too large, and even a large one may not be real."], "caution": "Some of these results are doubtful; see the notes after them.", "structure": {"cell": {"a": 3.464, "c": 14.118}, "sites": [["Co", "4e", 0, 0, 0.1269], ["Ni", "4c", 0, 0.5, 0], ["Ni", "4d", 0, 0.5, 0.25], ["Ni", "4e", 0, 0, 0.3768]], "relaxed_in": "r²SCAN", "starting_structure": "a calculated one from the Alexandria database"}, "values": {"magnetic_order": "ferromagnetic", "kind_of_order_is_decided_in_this_method": true, "net_moment_μB_per_formula_unit": 4.08, "magnetisation_T": 1.12, "site_moments_μB": {"Co": 1.99, "Ni1": 0.82, "Ni2": 0.78, "Ni3": 0.82}, "spin_polarisation_at_fermi_level_percent": -69, "list_of_orders": [{"order": "parallel spins", "energy_meV_per_magnetic_atom": 0}, {"order": "spins opposed in none of the Co–Ni3 pairs at 2.45 Å, none of the Co–Ni2 pairs at 2.45 Å and all of the Ni3–Ni3 pairs at 3.48 Å (0.8 μB on only 2/3 of the Ni)", "energy_meV_per_magnetic_atom": 50}, {"order": "spins opposed in none of the Ni1–Ni1 pairs at 2.45 Å, none of the Co–Ni3 pairs at 2.45 Å, half of the Co–Ni2 pairs at 2.45 Å, half of the Ni1–Ni3 pairs at 2.45 Å and all of the Ni3–Ni3 pairs at 3.48 Å (0.4 to 0.9 μB on Ni)", "energy_meV_per_magnetic_atom": 93}]}, "measured": ["Measured on Ni3Co (Fm-3m): ordered moment 1.9 μB (for Co, neutron diffraction).", "Measured on CoNi3 (alloy, Fm-3m): ordered moment 1.9 μB (for Co, neutron diffuse scattering).", "Measured on Co0.25Ni0.75 (alloy, fcc, Fm-3m): saturation moment per atom 0.876 μB (298 K).", "Measured on Co0.25Ni0.75 (alloy, Fm-3m): saturation moment per atom 0.89 μB."], "ground_state": {"method": "r²SCAN", "program": "dft", "energy_above_hull_meV_per_atom": 22}, "notes_on_the_results": {"notes": ["By their coarse meshes of k-points, the list's energies can be several meV off.", "The polarisation is averaged over about 0.1 eV, and is negative since it favours the minority spin.", "Another structure of this formula, one built by analogy with a form of CoPt₃, in space group R-3m, lies 6 meV per atom below the crystal.", "This is the lowest state found from 25 collinear starts. The list's distances and energies, per Co or Ni atom, are from rougher runs with fewer k-points, on the structure relaxed from parallel spins. With the two compared states relaxed and with the full k-points, the best other state (spins opposed in none of the Ni1–Ni1 pairs at 2.45 Å, none of Co–Ni3 at 2.45 Å, none of Co–Ni2 at 2.45 Å, half of Ni1–Ni3 at 2.45 Å and all of Ni3–Ni3 at 3.48 Å) lies 48 meV per Co or Ni atom higher. The list leaves out further states, from +102 up."]}}